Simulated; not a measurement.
{"guest": "B", "face": "RuAl(100)", "about": "B on the face and between the atoms under it. That bears on whether it gathers at the face of a growing film of RuAl, or is buried in it. The face was cut from the crystal with a = 2.99 Å, with Al outermost.", "coverage": "1 B atom in the cell, or 1.4 on each nm²", "method": "Plane-wave PAW DFT in VASP 6.6.1, with its usual datasets at 450 eV. rev-vdW-DF2 made the structures, from the proposals of the learned potential PET-MAD. RPBE, BEEF-vdW and r²SCAN+rVV10 are single points on those, with all lengths scaled to each one's own lattice. The face is an ideal one, in a small cell with no other defect, and energies are electronic unless they say otherwise. The slab is Al40Ru32, 11.8 Å thick with its lowest 24 atoms held, in a cell of 0.72 nm² by 25.5 Å. Its k-mesh is 3×3 for structures and 4×4 shifted for energies, which are extrapolated from a Gaussian smearing of 0.2 eV, and have a dipole correction. The slab's runs have no spin, and each state was tested for a magnet from one start in rev-vdW-DF2. Against rev-vdW-DF2's, lengths are +1.0% in RPBE, +0.6% in BEEF-vdW, -0.4% in r²SCAN+rVV10. A depth is measured from the surface that a ball of radius 4 Å traces as it rolls over the film's nuclei. An atom is on the face where that is negative, shallow down to 2.15 Å, and deep from there to 4.3 Å.", "search": "PET-MAD relaxed 56 starts of the atom, on the face and under it, and found 8 minima that leave the other atoms on their sites. DFT relaxed the lowest few of each zone, and also started in up to three shallow holes where PET-MAD has no minimum. A zone's state is the lowest that ended there. Any structure in which whole planes of the film had slid was set aside, even if lower, since these values are for the unfaulted film. PET-MAD then tried 16 bands between near minima, and 48 pushes of the atom. A top is the highest saddle that DFT converged on the lowest route that was found between two states, and was followed down on both sides. A route may begin at any site on the face whose depth is less than −0.8 Å, since moves along the face are taken to be easier. A lower state or route may exist, and a hop this near the face needn't have the bulk's barrier. Last, as a test, each buried state with a film atom over 0.6 Å off its clean site was shaken at random, by about 0.08 Å an atom, and relaxed again. One such shake can miss an unstable state.", "known_errors": ["Our check against measurements, mostly quoted ones, had only lone atoms in pure metals, with no halogen and only two on a lattice site. It added the interstitials' zero-point energies. For the deepest H's energy against the enthalpy of solution in the bulk, in 14 cases (H), rev-vdW-DF2 was off by a mean 0.11 eV (24% of their mean size), and by 21% in the changes between them, which met our mark. The first figure is 42% in RPBE, 52% in BEEF-vdW and 23% in r²SCAN+rVV10. For the face's state against the deepest, beside the enthalpy of segregation, in 15 cases (C, S, Si and H), rev-vdW-DF2 was off by a mean 0.29 eV (23% of their mean size), and by 56% in the changes between them, which missed our mark. The first figure is 25% in RPBE, 25% in BEEF-vdW and 30% in r²SCAN+rVV10. Those on a lattice site were off by 0.70 eV (50%) and 0.75 eV (79%), against measurements that we had marked beforehand as weak.", "For the barriers against measured ones, most of which are of diffusion in the bulk and were set beside the inner hop's, in 15 cases (C, H, N and O), rev-vdW-DF2 was off by a mean 0.24 eV (18% of their mean size), and by 34% in the changes between them, which missed our mark. The first figure is 17% in RPBE, 19% in BEEF-vdW and 19% in r²SCAN+rVV10.", "In random samples, the differences between a case's states and tops moved by a mean 0.01 eV (1% of their mean size) and at most 0.10 eV, in 174 cases, with two more k-points each way in rev-vdW-DF2. Lone atoms' formation energies then moved by a mean 0.01 eV (1% of their mean size) and at most 0.14 eV, in 171 cases. The Bader charges' grid wasn't tested.", "Our DFT code, a second code with its own datasets, differed on the energies between states and tops by a mean 0.02 eV (1% of their mean size) and at most 0.14 eV, in 122 cases, and in r²SCAN+rVV10 by a mean 0.02 eV (1% of their mean size) and at most 0.15 eV, in 122 cases. It didn't repeat the formation energies.", "On lattice sites, a larger slab moved those differences in rev-vdW-DF2 by a mean 0.11 eV (13% of their mean size) and at most 0.53 eV, in 18 cases, and the formation energies by a mean 0.09 eV (5% of their mean size) and at most 0.59 eV, in 20 cases.", "Between the atoms, a larger slab moved those differences in rev-vdW-DF2 by a mean 0.08 eV (4% of their mean size) and at most 0.37 eV, in 9 cases, and the formation energies by a mean 0.05 eV (4% of their mean size) and at most 0.20 eV, in 9 cases.", "With three times the starts, on the same potential, 1 of 119 states and 1 of 15 tops were new or over 0.05 eV lower."], "states": {"on the face": {"formation_energy_eV": {"from": "BH3 less 3/2 H2, in the gas", "rev-vdW-DF2": 0.59, "RPBE": 0.82, "BEEF-vdW": 0.74, "r²SCAN+rVV10": 0.76, "range": "0.23 eV, 32% of their mean size", "signs": "agree"}, "in_rev-vdW-DF2": {"depth_Å": -1.25, "height_over_the_clean_face's_outermost_atoms_Å": 0.8, "nearest_neighbours_Å": {"Ru": [2.18], "Al": [2.19, 2.19, 2.19, 2.19]}, "bader_charge_e": -1.95, "largest_move_of_a_film_atom_Å": 0.14, "strain_energy_of_the_film_without_its_guests_on_the_structures_mesh_eV": 0.37, "wavenumbers_cm-1": "381 455 457", "it_and_its_neighbours_Å": "B 0.00 0.00 0.80; Ru 0.00 0.00 -1.38; Al 2.09 0.00 0.14; Al -2.09 0.00 0.14; Al 0.00 2.09 0.14; Al 0.00 -2.09 0.14"}}, "shallow": {"formation_energy_eV": {"from": "BH3 less 3/2 H2, in the gas", "rev-vdW-DF2": 0.33, "RPBE": 0.55, "BEEF-vdW": 0.53, "r²SCAN+rVV10": 0.55, "range": "0.22 eV, 45% of their mean size", "signs": "agree"}, "energy_over_that_on_the_face_eV": {"rev-vdW-DF2": -0.26, "RPBE": -0.27, "BEEF-vdW": -0.21, "r²SCAN+rVV10": -0.2, "range": "0.07 eV, 30% of their mean size", "signs": "agree"}, "in_rev-vdW-DF2": {"depth_Å": 1.92, "height_over_the_clean_face's_outermost_atoms_Å": -2.22, "nearest_neighbours_Å": {"Ru": [1.92, 1.99], "Al": [2.29, 2.29, 2.29, 2.29]}, "bader_charge_e": -0.71, "largest_move_of_a_film_atom_Å": 0.96, "strain_energy_of_the_film_without_its_guests_on_the_structures_mesh_eV": 1.66, "wavenumbers_cm-1": "402 403 820", "it_and_its_neighbours_Å": "B 0.00 0.00 -2.22; Ru 0.00 0.00 -0.30; Ru 0.00 0.00 -4.21; Al -2.21 0.00 -2.80; Al 0.00 2.21 -2.80; Al 0.00 -2.21 -2.80; Al 2.21 0.00 -2.80"}}, "deep": {"formation_energy_eV": {"from": "BH3 less 3/2 H2, in the gas", "rev-vdW-DF2": -0.12, "RPBE": 0.07, "BEEF-vdW": 0.08, "r²SCAN+rVV10": -0.05, "range": "0.20 eV, of values near zero", "signs": "differ"}, "energy_over_that_on_the_face_eV": {"rev-vdW-DF2": -0.71, "RPBE": -0.74, "BEEF-vdW": -0.66, "r²SCAN+rVV10": -0.8, "range": "0.14 eV, 19% of their mean size", "signs": "agree"}, "in_rev-vdW-DF2": {"depth_Å": 4.19, "height_over_the_clean_face's_outermost_atoms_Å": -4.22, "nearest_neighbours_Å": {"Al": [1.96, 1.97], "Ru": [2.06, 2.06, 2.06, 2.06]}, "bader_charge_e": -0.98, "largest_move_of_a_film_atom_Å": 0.56, "strain_energy_of_the_film_without_its_guests_on_the_structures_mesh_eV": 1.63, "wavenumbers_cm-1": "571 572 901", "it_and_its_neighbours_Å": "B 0.00 0.00 -4.22; Al 0.00 0.00 -2.26; Al 0.00 0.00 -6.19; Ru 2.06 0.00 -4.21; Ru 0.00 -2.06 -4.21; Ru -2.06 0.00 -4.21; Ru 0.00 2.06 -4.21"}}}, "barriers": {"rates": "By transition-state theory for one atom, at kT/h over the highest in free energy of the top and the two states, with no tunnelling or count of equivalent paths. Only that atom vibrates, harmonically and as in rev-vdW-DF2, with modes under 50 cm⁻¹ raised to that. At a top it has the two modes across its own motion.", "°C": [200, 300, 400], "from the face to the shallow state": {"route": "PET-MAD's route has 3 saddles, of which DFT tried the highest 2. DFT tried the tops of 2 routes.", "inward": {"no_single_barrier_or_rate": "In rev-vdW-DF2 on the structures' mesh, the route passes a minimum 0.49 eV under this state, at a depth of 1.1 Å, from which it has to climb 1.23 eV. That minimum would hold the atom, and the top's height wouldn't give the time that this way takes.", "top_over_this_state_eV": {"rev-vdW-DF2": 0.69, "RPBE": 0.65, "BEEF-vdW": 0.74, "r²SCAN+rVV10": 0.81, "range": "0.16 eV, 22% of their mean size"}}, "outward": {"no_single_barrier_or_rate": "In rev-vdW-DF2 on the structures' mesh, the route passes a minimum 0.24 eV under this state, at a depth of 1.1 Å, from which it has to climb 1.16 eV. That minimum would hold the atom, and the top's height wouldn't give the time that this way takes.", "top_over_this_state_eV": {"rev-vdW-DF2": 0.96, "RPBE": 0.92, "BEEF-vdW": 0.95, "r²SCAN+rVV10": 1.01, "range": "0.09 eV, 9% of their mean size"}}, "top_in_rev-vdW-DF2": {"depth_Å": 1.48, "height_over_the_clean_face's_outermost_atoms_Å": -1.57, "nearest_neighbours_Å": {"Ru": [1.92, 2.09, 2.09], "Al": [1.98, 2.19]}, "bader_charge_e": -0.6, "largest_move_of_a_film_atom_Å": 0.84, "strain_energy_of_the_film_without_its_guests_on_the_structures_mesh_eV": 2.63, "wavenumbers_cm-1": "553 854", "it_and_its_neighbours_Å": "B 0.00 0.00 -1.57; Ru -1.56 0.00 -0.44; Al 1.04 0.00 -3.25; Ru 0.57 1.98 -1.25; Ru 0.57 -1.99 -1.25; Al 0.78 0.00 0.48"}, "minima_on_its_two_sides_in_rev-vdW-DF2": {"outer": {"is": "shallow", "depth_Å": 1.62, "eV_against_the_top_on_the_structures_mesh": -1.22}, "inner": {"is": "shallow", "depth_Å": 1.92, "eV_against_the_top_on_the_structures_mesh": -0.99}}}, "from the shallow state to the deep state": {"route": "PET-MAD's route has 2 saddles, of which DFT tried the highest 2. DFT tried the tops of 2 routes.", "inward": {"no_single_barrier_or_rate": "In rev-vdW-DF2 on the structures' mesh, the route passes a minimum 0.26 eV under this state, at a depth of 2.4 Å, from which it has to climb 0.92 eV. That minimum would hold the atom, and the top's height wouldn't give the time that this way takes.", "top_over_this_state_eV": {"rev-vdW-DF2": 0.62, "RPBE": 0.59, "BEEF-vdW": 0.59, "r²SCAN+rVV10": 0.6, "range": "0.03 eV, 5% of their mean size"}}, "outward": {"barrier_eV": {"rev-vdW-DF2": 1.06, "RPBE": 1.06, "BEEF-vdW": 1.05, "r²SCAN+rVV10": 1.2, "range": "0.15 eV, 14% of their mean size"}, "rev-vdW-DF2_zero_point_change_to_the_top_eV": -0.04, "rev-vdW-DF2_prefactor_at_300_°C_per_s": "1.0e+13", "log10_rate_constant_per_s": {"rev-vdW-DF2": [2.1, 4.0, 5.4], "RPBE": [2.1, 4.1, 5.4], "BEEF-vdW": [2.3, 4.2, 5.6], "r²SCAN+rVV10": [0.7, 2.9, 4.4], "range": [1.6, 1.3, 1.2]}}, "top_in_rev-vdW-DF2": {"depth_Å": 3.17, "height_over_the_clean_face's_outermost_atoms_Å": -3.42, "nearest_neighbours_Å": {"Ru": [1.87, 2.11, 2.21], "Al": [1.95]}, "bader_charge_e": -0.47, "largest_move_of_a_film_atom_Å": 0.88, "strain_energy_of_the_film_without_its_guests_on_the_structures_mesh_eV": 2.56, "wavenumbers_cm-1": "425 933", "it_and_its_neighbours_Å": "B 0.00 0.00 -3.42; Ru -0.30 -1.50 -4.49; Al -0.37 1.61 -2.38; Ru 1.75 0.89 -4.20; Ru -0.29 -0.98 -1.47"}, "minima_on_its_two_sides_in_rev-vdW-DF2": {"outer": {"is": "deep", "depth_Å": 2.43, "eV_against_the_top_on_the_structures_mesh": -0.92}, "inner": {"is": "deep", "depth_Å": 4.19, "eV_against_the_top_on_the_structures_mesh": -1.06}}}}, "doubts": ["Some of these results are doubtful; see the notes after them."], "notes_on_the_results": {"doubts": ["The shallow state isn't the lowest that was found. A structure with one of the film's atoms moved by over 1.5 Å lies 0.24 eV lower, in rev-vdW-DF2 on the structures' mesh, and such structures weren't sought for themselves.", "The top before the deep state has a minimum on its outer side that lies 0.26 eV under that side's state, so the barrier from there is that much higher."]}, "run_times": ["rev-vdW-DF2 single points on a crystal at several volumes in VASP (2 atoms): 379 s on 16 vCPUs (AMD EPYC).", "RPBE single points on a crystal at several volumes in VASP (2 atoms): 29 s on 16 vCPUs (AMD EPYC).", "BEEF-vdW single points on a crystal at several volumes in VASP (2 atoms): 378 s on 16 vCPUs (AMD EPYC).", "r²SCAN+rVV10 single points on a crystal at several volumes in VASP (2 atoms): 96 s on 16 vCPUs (AMD EPYC).", "a search with the learned potential PET-MAD, 6 runs (72 to 73 atoms): 15 to 1,207 s each on 16 vCPUs (AMD EPYC, Intel Xeon).", "rev-vdW-DF2 relaxation of a slab in VASP, with the learned potential PET-MAD choosing the steps, 11 runs (72 to 73 atoms): 520 to 1,695 s each on 16 vCPUs (AMD EPYC, Intel Xeon).", "rev-vdW-DF2 single point on a slab in VASP, with Bader's charges by critic2, 6 runs (72 to 73 atoms): 619 to 1,017 s each on 16 vCPUs (AMD EPYC).", "RPBE, BEEF-vdW and r²SCAN+rVV10 single points on a slab in VASP, 6 runs (72 to 73 atoms): 2,734 to 4,042 s each on 16 vCPUs (AMD EPYC, Intel Xeon).", "rev-vdW-DF2 test for spin in VASP (72 atoms): 2,073 s on 16 vCPUs (AMD EPYC).", "rev-vdW-DF2 test for spin, force constants of a guest, and single point without it in VASP, 5 runs (73 atoms): 2,639 to 10,803 s each on 16 vCPUs (AMD EPYC, Intel Xeon).", "rev-vdW-DF2 search for a saddle in VASP, with the learned potential PET-MAD choosing the steps, 6 runs (73 atoms): 1,495 to 3,694 s each on 16 vCPUs (AMD EPYC, Intel Xeon).", "rev-vdW-DF2 relaxations from a saddle's two sides in VASP, with the learned potential PET-MAD choosing the steps, 2 runs (73 atoms): 3,784 to 4,462 s each on 16 vCPUs (AMD EPYC, Intel Xeon).", "rev-vdW-DF2 relaxation of a molecule, and its single points in four functionals, in VASP, 2 runs (2 to 4 atoms): 132 to 462 s each on 16 vCPUs (AMD EPYC)."]}